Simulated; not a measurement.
{"property": "core-level binding energies and their shifts (XPS)", "surface": "bare monoclinic HfO₂(001)", "species": "N2O (nitrous oxide), adsorbed whole. Its O is bonded to 2 Hf of the surface; 1 of its N is bonded to 1 Hf and 1 O of the surface.", "structure_from": "r²SCAN+rVV10 in our DFT code relaxed it, after a search with a learned potential. It's the lowest structure found in which the adsorbate stays whole, and its reactions, which may lead lower, weren't searched for. In that functional it lies at -0.76 eV from the clean slab and the free adsorbate.", "series": ["Core levels after adsorption of oxidants on bare monoclinic HfO₂(001), changing the oxidant", "Core levels after adsorption of N2O on monoclinic HfO₂(001), changing how the surface is ended"], "slab": "The slab was cut from the bulk crystal, with 4 trilayers, of which the lowest is held. Its back is bare and relaxed. Here its cell has 65 O, 32 Hf and 2 N in all, on 1.06 nm², which makes 0.95 of the added species per nm². The clean face is metastable, as a rearranged form of a slab of 96 atoms lies about 0.4 eV lower in r²SCAN+rVV10.", "definition": "A binding energy is the energy that takes one electron out of that atom's core shell, with the other electrons relaxed and the nuclei held, as in the main line of an X-ray photoelectron spectrum (XPS). It counts from the clean face's vacuum level, with the substrate's own lines held where they are on the clean face, as spectra are aligned in practice. A measured spectrum counts from the sample's Fermi level, and so lies several eV lower, so it's the distances between the lines here, the substrate's included, that compare with one. A shift is this line less the other, so that a positive one is a higher binding energy. Its initial-state part is the change in the depth of the shell's Kohn–Sham level without a hole, and its final-state part is the rest, which is negative where the hole is better screened. Satellites, multiplets and vibrations are left out.", "method": "Plane-wave PAW DFT in VASP 6.6.1, in r²SCAN, HSE06 and PBEsol, all on that one structure, with a cutoff of 450 eV, real-space projectors, Gaussian smearing of 0.05 eV, the Γ point, and the Coulomb kernel cut off across the vacuum. The PAW files are O, Hf_sv_GW and N_GW. Each energy is the difference of two self-consistent total energies, with and without the hole (ΔSCF). The hole is spherical and has no spin, and the rest of the core is frozen. The runs have no spin. The electron leaves the slab. Our own classical correction turns the thin slab, with a hole in every cell, into a thick solid with one hole. It treats the hole as a charge in a layered dielectric (after Komsa and Pasquarello, Phys. Rev. Lett. 110, 095505, 2013), whose permittivity is the slab's own answer to a field in r²SCAN. With a hole the bands' fillings are held, with few or no empty bands, so VASP's warnings of too few bands and of their order are expected. The energy is minimised until a step gains under 3 meV, or for at most 16 steps (twice, if those still gain over 30), in PBEsol from the ground state's orbitals, and then in each other functional from the last one's. That aims at the state which grows out of the ground state, though where the hole pulls an empty level down, electrons can drift into it. Charges are Bader's, from critic2, and count the hole's own. They're only a rough guide to a shift, since a hole makes its atom's basin swell, and the border between two atoms of one element moves easily. So a species' gain of Bader electrons overstates what the hole draws from the slab, most of all where its atom is bonded to the surface. A bond here is a distance within about 0.4 Å of the sum of two covalent radii.", "scale": "The calculation gives only differences, so each functional is made to match one measured line of each element, which no shift depends on: O 1s at 539.9 eV in H2O gas (as given by Ozaki et al., 2016); N 1s at 405.52 eV in NH3 gas (as given by Jana and Herbert, 2023); Hf 4f7/2 at 14.2 eV from the Fermi level in hafnium (as given by the X-Ray Data Booklet), with HSE06 made to match r²SCAN on HfCl4 gas instead. ", "known_errors": "Our lab check was on OH, water and small molecules on oxides, half of them on TiO₂. r²SCAN missed 14 measured shifts between two lines of one element in one sample by 0.30 eV on average, or 11% of their mean size (HSE06 by 0.31 eV and PBEsol by 0.29 eV), and by 1.1 at most, and had the right sign in 14 of the 14 of 0.2 eV or more. It missed 4 distances between lines of unlike elements by 0.34 eV on average, or 0.16% (HSE06 by 0.26 eV and PBEsol by 0.53 eV), and by 0.5 at most. That met our own marks. It had no case like this one, with such a species on this sort of substrate, so these values' errors may be larger. A transition metal's own line in a compound is less sure: r²SCAN missed 6 measured shifts of Ti, Cr, Fe and Co between gases by 0.45 eV on average, or 18% (HSE06 by 0.30 eV). The scale of Hf is set in a metallic crystal, and carries over to other materials less well. On such scales r²SCAN's binding energies of gases were off from measurements by -0.1 to +0.1 eV for Sn, -1.2 to -0.3 eV for Ti, -1.1 to -0.3 eV for Cr, +0.3 to +0.4 eV for Fe and +0.2 to +0.9 eV for Co (at most 0.3%), and no other element was tested. A distance between such a line and another element's has that error too, and shifts between like compounds should be surer. On the molecules by which we chose the PAW files, r²SCAN's shifts differed on average from those of all-electron PySCF, whose whole core relaxes, by 0.03 eV for O (2%; 8 molecules; 0.05 eV in the final-state part alone), 0.04 eV for N (1%; 8 molecules; 0.02 eV in the final-state part alone) and 0.04 eV for Hf (2%; 3 molecules; 0.25 eV in the final-state part alone). In tests on a few insulators and semiconductors, a line moved by 0.03 eV on average and 0.16 at most with the holes twice as far apart, at the same coverage (21 holes, in PBEsol); by 0.03 eV on average and 0.10 at most with a thicker slab (9 holes, in PBEsol); by 0.01 eV on average and 0.08 at most with a finer k-mesh (15 holes, in PBEsol); by 0.03 eV on average and 0.13 at most with a cutoff of 600 eV and exact projectors (9 holes, in r²SCAN). Between our thin slabs of one compound, the distance of the substrate's own lines from each other varies by up to about 0.4 eV (0.7 in SrTiO₃). No shift of a surface species from a free molecule was checked against measurements, and such a one also has the error of the face's vacuum level. The lines are for this coverage, and include the field of the species in the other cells. In three PBEsol tests outside metals, a quarter of the coverage moved a line by 0.14 to 0.37 eV, or 14 to 27% of the species' change to the vacuum level. A line also depends on its structure: bonds 0.02 Å shorter moved one molecule's Hf 4f by 0.22 eV.", "substrate": {"about": "Its own lines are of a hole on one atom near the clean slab's middle, which is only 5 Å under its outermost atoms, moved by their initial-state shifts to the mean of that element's atoms there.", "binding_energy_eV": {"Hf 4f7/2": {"r²SCAN": 22.11, "HSE06": 22.1, "PBEsol": 21.76}, "O 1s": {"r²SCAN": 536.05, "HSE06": 536.04, "PBEsol": 536.18}}, "standard_deviation_of_those_atoms'_levels_in_r²SCAN_eV": {"Hf": 0.02, "O": 0.19}, "electronic_permittivity_in_the_slab's_middle_in_r²SCAN": 4.2, "change_of_the_vacuum_level_from_the_clean_face's_in_r²SCAN_eV": 0.25}, "lines": [{"line": "O 1s", "atom": "O1", "which_is": "O in N2O, bonded to N, and to 2 Hf of the surface", "atoms_like_it_with_itself": 1, "bond_lengths_ang": {"N": [1.38], "surface Hf": [2.19, 2.26]}, "height_over_the_clean_face's_outermost_heavy_atom_ang": 0.4, "binding_energy_eV": {"r²SCAN": 538.08, "HSE06": 538.12, "PBEsol": 538.17}, "shifts": [{"from": "the substrate's own line", "eV": {"r²SCAN": 2.04, "HSE06": 2.07, "PBEsol": 1.98}, "initial-state_part_in_r²SCAN_eV": 1.61, "final-state_part_in_r²SCAN_eV": 0.43}, {"from": "free N2O's O bonded to N", "eV": {"r²SCAN": -3.72, "HSE06": -3.57, "PBEsol": -3.65}, "initial-state_part_in_r²SCAN_eV": -0.71, "final-state_part_in_r²SCAN_eV": -3.01}], "in_r²SCAN": {"bader_charge_without_and_with_the_hole_e": [-0.83, -0.51], "species'_gain_of_bader_electrons_with_the_hole": 0.42, "correction_for_the_hole's_images_already_included_eV": 2.99}}, {"line": "N 1s", "atom": "N2", "which_is": "N in N2O, bonded to N, and to O and Hf of the surface", "atoms_like_it_with_itself": 1, "bond_lengths_ang": {"N": [1.23], "surface O": [1.39], "surface Hf": [2.55]}, "height_over_the_clean_face's_outermost_heavy_atom_ang": 0.8, "doubt": "Its energy was slow to settle, probably as electrons drifted into a level that the hole pulls down. So every functional's value may include some or all of that transfer, and a measured line may be split, or lie higher. ", "binding_energy_eV": {"r²SCAN": 407.01, "HSE06": 407.24, "PBEsol": 406.97}, "shifts": [{"from": "free N2O's N bonded to N", "eV": {"r²SCAN": -1.51, "HSE06": -1.49, "PBEsol": -1.5}, "initial-state_part_in_r²SCAN_eV": 1.36, "final-state_part_in_r²SCAN_eV": -2.87}], "in_r²SCAN": {"bader_charge_without_and_with_the_hole_e": [-0.01, -0.3], "species'_gain_of_bader_electrons_with_the_hole": 0.65, "correction_for_the_hole's_images_already_included_eV": 3.02}}, {"line": "N 1s", "atom": "N3", "which_is": "N in N2O, bonded to N and O", "atoms_like_it_with_itself": 1, "bond_lengths_ang": {"N": [1.23], "O": [1.38]}, "height_over_the_clean_face's_outermost_heavy_atom_ang": 1.2, "doubt": "Its energy was slow to settle, probably as electrons drifted into a level that the hole pulls down. So every functional's value may include some or all of that transfer, and a measured line may be split, or lie higher. ", "binding_energy_eV": {"r²SCAN": 407.08, "HSE06": 407.35, "PBEsol": 407.0}, "shifts": [{"from": "free N2O's N bonded to N and O", "eV": {"r²SCAN": -5.52, "HSE06": -5.51, "PBEsol": -5.39}, "initial-state_part_in_r²SCAN_eV": -2.4, "final-state_part_in_r²SCAN_eV": -3.12}], "in_r²SCAN": {"bader_charge_without_and_with_the_hole_e": [0.23, -0.14], "species'_gain_of_bader_electrons_with_the_hole": 0.51, "correction_for_the_hole's_images_already_included_eV": 3.02}}, {"line": "Hf 4f7/2", "atom": "Hf4", "which_is": "surface Hf bonded to 6 O, and to O of the species", "atoms_like_it_with_itself": 1, "bond_lengths_ang": {"O": [2.01, 2.04, 2.12, 2.24, 2.26, 2.29], "species O": [2.19]}, "height_over_the_clean_face's_outermost_heavy_atom_ang": -1.1, "binding_energy_eV": {"r²SCAN": 22.3, "HSE06": 22.3, "PBEsol": 21.93}, "shifts": [{"from": "the substrate's own line", "eV": {"r²SCAN": 0.18, "HSE06": 0.2, "PBEsol": 0.17}, "initial-state_part_in_r²SCAN_eV": 0.05, "final-state_part_in_r²SCAN_eV": 0.13}], "in_r²SCAN": {"bader_charge_without_and_with_the_hole_e": [2.63, 2.77], "correction_for_the_hole's_images_already_included_eV": 2.83}}, {"line": "O 1s", "atom": "O5", "which_is": "surface O bonded to 2 Hf, and to N of the species", "atoms_like_it_with_itself": 1, "bond_lengths_ang": {"Hf": [2.24, 2.29], "species N": [1.39]}, "height_over_the_clean_face's_outermost_heavy_atom_ang": -0.3, "binding_energy_eV": {"r²SCAN": 538.06, "HSE06": 538.09, "PBEsol": 538.13}, "shifts": [{"from": "the substrate's own line", "eV": {"r²SCAN": 2.01, "HSE06": 2.04, "PBEsol": 1.95}, "initial-state_part_in_r²SCAN_eV": 1.67, "final-state_part_in_r²SCAN_eV": 0.34}], "in_r²SCAN": {"bader_charge_without_and_with_the_hole_e": [-0.82, -0.5], "correction_for_the_hole's_images_already_included_eV": 2.97}}, {"line": "Hf 4f7/2", "atom": "Hf6", "which_is": "surface Hf bonded to 5 O, and to N of the species", "atoms_like_it_with_itself": 1, "bond_lengths_ang": {"O": [1.93, 1.95, 2.07, 2.13, 2.24], "species N": [2.55]}, "height_over_the_clean_face's_outermost_heavy_atom_ang": -0.9, "binding_energy_eV": {"r²SCAN": 22.42, "HSE06": 22.44, "PBEsol": 22.07}, "shifts": [{"from": "the substrate's own line", "eV": {"r²SCAN": 0.31, "HSE06": 0.33, "PBEsol": 0.31}, "initial-state_part_in_r²SCAN_eV": 0.09, "final-state_part_in_r²SCAN_eV": 0.22}], "in_r²SCAN": {"bader_charge_without_and_with_the_hole_e": [2.56, 2.7], "correction_for_the_hole's_images_already_included_eV": 2.83}}, {"line": "Hf 4f7/2", "atom": "Hf7", "which_is": "surface Hf bonded to 5 O, and to O of the species", "atoms_like_it_with_itself": 1, "bond_lengths_ang": {"O": [2.01, 2.03, 2.09, 2.1, 2.28], "species O": [2.26]}, "height_over_the_clean_face's_outermost_heavy_atom_ang": -0.8, "binding_energy_eV": {"r²SCAN": 22.18, "HSE06": 22.19, "PBEsol": 21.84}, "shifts": [{"from": "the substrate's own line", "eV": {"r²SCAN": 0.07, "HSE06": 0.08, "PBEsol": 0.08}, "initial-state_part_in_r²SCAN_eV": -0.09, "final-state_part_in_r²SCAN_eV": 0.16}], "in_r²SCAN": {"bader_charge_without_and_with_the_hole_e": [2.63, 2.77], "correction_for_the_hole's_images_already_included_eV": 2.83}}], "agreement_of_the_functionals": {"shifts_whose_sign_they_agree_on": 7, "shifts_whose_sign_they_disagree_on": 0, "other_shifts_within_0.1_eV_of_zero_in_one_or_more": 1, "their_mean_span": "0.07 eV, or 4% of the shifts' mean size"}, "clean_face's_top_atoms'_binding_energies_in_r²SCAN_eV": ["O bonded to 2 Hf, 0.3 Å deep: 535.15", "Hf bonded to 5 O, 0.9 Å deep: 22.14", "Hf bonded to 6 O, 1.1 Å deep: 21.97", "O bonded to 3 Hf, 1.7 Å deep: 536.33", "O bonded to 4 Hf, 2.0 Å deep: 536.36", "O bonded to 4 Hf, 2.6 Å deep: 536.13"], "structure": {"about": "In Å, with z along the outward normal. The atoms with lines are numbered, and the rest of the species and the slab's nearest atoms follow.", "cell_ang": [[10.179, 0.0, 0.0], [0.0, 10.368, 0.0], [0.0, 0.0, 22.0]], "atoms": ["O1 0.00 0.00 0.00", "N2 -2.04 0.65 0.45", "N3 -0.86 0.73 0.79", "Hf4 -0.63 -1.47 -1.49", "O5 -2.31 -0.16 -0.65", "Hf6 -3.77 1.41 -1.26", "Hf7 1.45 1.25 -1.20", "O -4.94 2.63 -0.32", "O -2.37 2.56 -1.96", "O 2.72 2.58 -2.01", "O 0.32 -2.83 -0.37", "O 0.35 2.75 -0.41", "O -2.29 -2.57 -1.97", "O -4.42 -0.20 -2.38", "O 3.09 0.05 -0.70", "O 0.82 -0.30 -2.49", "O -4.73 2.30 -2.94", "O -1.60 -0.52 -3.28", "O 0.36 -2.87 -2.97", "O 0.36 2.23 -2.94", "Hf -3.22 3.41 -3.84", "Hf -6.03 3.88 -1.49", "Hf 1.59 -3.99 -1.30", "Hf 1.84 3.38 -3.82", "Hf -3.17 -1.74 -3.80", "Hf -5.50 0.79 -4.20", "Hf 1.88 -1.76 -3.87", "Hf -0.40 0.79 -4.20", "Hf -5.95 -1.36 -1.51", "O -4.82 -2.63 -0.37", "O -6.68 -0.61 -3.42"]}, "run_times": ["the ground state of a slab in VASP, in PBEsol and then r²SCAN and then HSE06, with its answer to a field (99 atoms): 2,141 s on 16 vCPUs (Intel Xeon).", "a core hole of a slab in VASP, in PBEsol and then r²SCAN and then HSE06, 7 runs (99 atoms): 918 to 1,176 s each on 16 vCPUs (AMD EPYC, Intel Xeon)."]}